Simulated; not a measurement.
{"formula": "ZnAl5S8", "space_group": "F-43m", "property": "plasma frequency and Fermi velocity", "method": {"name": "r²SCAN", "program": "The DFT code and BoltzTraP2 26.3.1", "known_error": "In our tests on 28 metals, its plasma frequencies missed the measured ones by 13% in the median and were mostly too high, most of all in the magnets Fe and FeSn, at 1.7 and 2.6 times the measured."}, "notes": ["BoltzTraP2 interpolated the bands from 45 irreducible k-points. The sums over the Fermi surface are at 300 K, without spin–orbit coupling. The plasma frequency is Drude's, unscreened. All electrons are taken to have one mean free path λ, which isn't calculated. Correlations that make electrons heavier are left out."], "values": {"plasma_frequency_eV": 3.17, "rms_fermi_velocity_1e5_m_per_s": 6.47, "resistivity_times_mean_free_path_1e-16_ohm_m2": 32.0}, "structure": {"cell": {"a": 10.022}, "sites": [["Zn", "4a", 0, 0, 0], ["Al", "4c", 0.25, 0.25, 0.25], ["Al", "16e", 0.6275, 0.6275, 0.6275], ["S", "16e", 0.3827, 0.3827, 0.3827], ["S", "16e", 0.8665, 0.8665, 0.8665]], "relaxed_in": "r²SCAN", "starting_structure": "a calculated one from the Alexandria database"}, "ground_state": {"method": "r²SCAN", "program": "dft", "energy_above_hull_meV_per_atom": 65, "magnetic_order": "none"}, "notes_on_the_results": {"notes": ["On their own k-mesh, these sums have 0.17 states per eV and atom at the Fermi level.", "The remaining notes are on the crystal's structure and ground state.", "The ground state's Fermi level lies about 0.8 eV above a gap of about 2.7 eV, with 1 electron between them for every 14 atoms."]}, "run_times": {"this_property": ["r²SCAN single point with band energies, 2 runs (14 atoms, 6×6×6 k-mesh): 13 s (bands at 20 k-points) and 18 s (bands at 45 k-points) on 4 vCPUs (AMD EPYC).", "r²SCAN single point with band energies (14 atoms, 6×6×6 k-mesh, bands at 320 k-points): 20 s on 16 vCPUs (AMD EPYC).", "BoltzTraP2, band interpolation and Boltzmann transport, 2 runs (14 atoms, 5 bands): 4 s (20 irreducible k-points) and 4 s (45 irreducible k-points) on 4 vCPUs (Intel Xeon).", "Together these used 7.9 vCPU-minutes."]}}